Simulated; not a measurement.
{"formula": "AgCoO2", "space_group": "P6_3/mmc", "property": "lattice thermal conductivity", "of": {"temperature_K": 300}, "method": {"name": "the phonons' Boltzmann equation with three-phonon, four-phonon and isotope scattering, and wave-like tunnelling between branches, on forces from r²SCAN+U", "program": "The DFT code, phono3py 4.13 and FourPhonon 1.3, with our own scripts for the force constants", "known_error": "In our test of r²SCAN near 300 K on 44 crystals that are bonded in three dimensions, it lay typically 13% above single crystals' measured values and 50% above polycrystals', and one in ten was off by a factor of 2."}, "notes": ["The conductivity is a mean over directions, for the perfect lattice as it is at 0 K, whether or not that survives to this temperature.", "The force constants were fitted to the forces in 54 randomly displaced supercells, with Born charges found by perturbation theory with r²SCAN+U.", "The strongest bonds set the cubic forces' share, which says little of a loosely held atom.", "The carriers' medians are weighted by the heat that each mode carries, and that of the free path needn't be the product of the other two. These medians follow whichever modes still carry the heat, so more scattering can raise them.", "The carriers' speed along a direction is only its part that way, and the figures that name no direction are of the mean.", "Branches are counted from the lowest at each wavevector.", "The phonons' mesh has 507 wavevectors, and a listed mode's share of the heat is that of all its equivalent wavevectors together. The modes nearest Γ also stand for the longer waves that the mesh misses, so their shares, and those of the lowest frequencies, depend on the mesh.", "Tunnelling between branches is in the conductivity, and is left out of the shares of the heat and of the medians.", "The crystal is taken as perfectly ordered, and any mixing of its elements on one kind of site, as in a solid solution, would usually lower the conductivity, and greatly if their masses differ widely.", "An element's sites are numbered in the order in which the structure lists them.", "Wavevectors q are in the reciprocal axes of the conventional cell.", "The remaining notes are on the crystal's structure and ground state.", "r²SCAN+U puts Cu's and Ag's filled d levels too high, so such a compound's gap is typically 0.8 to 1.5 eV too narrow, and can close."], "structure": {"cell": {"a": 2.867, "c": 24.508}, "sites": [["Ag", "2a", 0, 0, 0], ["Ag", "2c", "1/3", "2/3", 0.25], ["Co", "4f", "1/3", "2/3", 0.625], ["O", "4e", 0, 0, 0.0858], ["O", "4f", "1/3", "2/3", 0.1642]], "relaxed_in": "r²SCAN+U (U = 2.3 eV on Co)", "starting_structure": "a calculated one from the Materials Project"}, "values": {"conductivity_W_per_m_K": 80, "conductivity_by_axis_W_per_m_K": {"a": 98, "b": 98, "c": 46}, "isotopically_pure_conductivity_W_per_m_K": 82, "conductivity_in_100_nm_grains_W_per_m_K": 42, "conductivity_by_axis_within_one_100_nm_grain_W_per_m_K": {"a": 53, "b": 53, "c": 19}, "frequency_below_which_heat_is_carried_in_100_nm_grains_cm-1": {"50%": 176, "90%": 344}, "percent_of_heat_by_the_lowest_three_branches_in_100_nm_grains": 7, "lattice_thermal_diffusivity_mm2_per_s": 29, "isochoric_heat_capacity_MJ_per_m3_K": 2.78, "heat_carriers": {"median_free_path_nm": 93, "median_speed_km_per_s": 4.7, "median_lifetime_ps": 19, "percent_of_heat_capacity_that_carries_half_the_heat": 5.3}, "heat_carriers_along_the_best_direction": {"median_speed_km_per_s": 3.7, "median_lifetime_ps": 18, "percent_of_heat_capacity_that_carries_half_the_heat": 3.5}, "heat_carriers_along_the_worst_direction": {"median_speed_km_per_s": 4.4, "median_lifetime_ps": 53, "percent_of_heat_capacity_that_carries_half_the_heat": 0.35}, "frequency_below_which_heat_is_carried_cm-1": {"50%": 152, "90%": 310}, "percent_of_heat_by_frequency_cm-1": {"0 to 50": 10, "50 to 100": 21, "100 to 150": 18, "150 to 200": 18, "200 to 250": 14, "250 to 300": 7, "300 to 350": 7, "350 to 400": 3, "over 400": 3}, "percent_of_heat_by_branch": {"1": 10, "2": 2, "3": 1, "4": 1, "5": 3, "6": 4, "7 to 48": 80}, "modes_that_carry_the_most_heat": [{"branch": 1, "at": "q = (1/13, 0, 1/3)", "equivalent_wavevectors": 12, "frequency_cm-1": 38, "speed_km_per_s": 5.7, "lifetime_ps": 87, "percent_of_heat": 3.9}, {"branch": 14, "at": "q = (1/13, 0, 1/3)", "equivalent_wavevectors": 12, "frequency_cm-1": 95, "speed_km_per_s": 6.5, "lifetime_ps": 55, "percent_of_heat": 1.9}, {"branch": 11, "at": "q = (1/13, 0, 1/3)", "equivalent_wavevectors": 12, "frequency_cm-1": 76, "speed_km_per_s": 5.7, "lifetime_ps": 64, "percent_of_heat": 1.7}, {"branch": 1, "at": "q = (1/13, 0, 0)", "equivalent_wavevectors": 6, "frequency_cm-1": 20, "speed_km_per_s": 2.1, "lifetime_ps": 440, "percent_of_heat": 1.5}, {"branch": 16, "at": "q = (1/13, 0, 1/3)", "equivalent_wavevectors": 12, "frequency_cm-1": 100, "speed_km_per_s": 5.5, "lifetime_ps": 55, "percent_of_heat": 1.4}, {"branch": 17, "at": "q = (1/13, 0, 1/3)", "equivalent_wavevectors": 12, "frequency_cm-1": 114, "speed_km_per_s": 5.6, "lifetime_ps": 49, "percent_of_heat": 1.2}, {"branch": 13, "at": "q = (1/13, 0, 0)", "equivalent_wavevectors": 6, "frequency_cm-1": 93, "speed_km_per_s": 7.0, "lifetime_ps": 56, "percent_of_heat": 1.1}, {"branch": 1, "at": "q = (1/13, 1/13, 1/3)", "equivalent_wavevectors": 12, "frequency_cm-1": 48, "speed_km_per_s": 4.7, "lifetime_ps": 54, "percent_of_heat": 1.1}], "heat_capacity_weighted_anharmonic_linewidth_percent_of_frequency": 0.4, "cubic_forces_at_classical_thermal_displacements_percent_of_harmonic": 13, "four_phonon_percent_of_heat_carrying_phonons_scattering": 8, "tunnelling_percent_of_conductivity": 2}, "ground_state": {"method": "r²SCAN+U", "program": "dft", "energy_above_hull_meV_per_atom": 0, "magnetic_order": "none"}, "notes_on_the_results": {"notes": ["The conductivity would be 17% higher without four-phonon scattering, and 8% lower in the relaxation-time approximation.", "Our own correction for the longest sound waves, which phono3py's mesh samples poorly, gives 3% of the conductivity.", "The grains' walls are taken to scatter every phonon. The conductivity in grains includes 1.4 W/(m K) of tunnelling, which was calculated again with the walls' scattering added to the modes' widths. The values by axis within one grain include tunnelling.", "By the fitted force constants, the lowest optical mode at Γ is 22 cm⁻¹, moving the atoms mostly perpendicular to c, with 43% of its kinetic energy on Ag (43% on Ag2), 37% on Co and 20% on O (10% on O2); and the lowest mode of the waves that double the cell, at A, is 11 cm⁻¹, moving the atoms mostly perpendicular to c, with 52% of its kinetic energy on Ag (26% on Ag2 and 26% on Ag1), 31% on Co and 17% on O. Under 40 cm⁻¹ the fit can be off by tens of cm⁻¹, and can hide a weak instability. A mode can be low because its atoms are heavy, so these shares needn't show which atom is held most loosely.", "A separate calculation of its harmonic spectrum, by frozen waves, found no imaginary mode at its own wavevectors."]}, "run_times": {"this_property": ["Drawing of randomly displaced supercells: 2 s on 4 vCPUs (AMD EPYC).", "r²SCAN+U single point, 58 runs: from 13 s (48 atoms, 16 k-points) to 39 s (80 atoms, 12 k-points) on 16 vCPUs (AMD EPYC), summing to 25 min.", "r²SCAN+U DFPT permittivity and Born charges with their ground state (16 atoms, 200 k-points, further k-points of its own for the field's response): 29 s on 16 vCPUs (AMD EPYC).", "phono3py and FourPhonon, phonon Boltzmann transport with three-phonon scattering and randomly sampled four-phonon processes, after a fit of force constants to given forces (16 atoms, 507 three-phonon q-points): 8.1 min on 16 vCPUs (Intel Xeon).", "Together these used 9.0 vCPU-hours."]}}